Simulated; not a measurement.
{"formula": "LuScO3", "space_group": "Pnma", "property": "refractive index and optical absorption", "method": {"name": "r²SCAN by independent particles, moved to HSE06's gap, without excitons, local fields, phonons or spin–orbit coupling", "program": "dft", "known_error": "In our tests on 54 crystals with direct gaps over 1.2 eV, it missed the refractive index measured below the gap by 3% on average, while Abbe numbers were about a quarter too high, and absorption near the edge was often only half the measured."}, "notes": ["r²SCAN puts lutetium's filled 4f level too high, so it may form the valence top here or mix into it, where a real crystal's doesn't.", "The onsets share the error of HSE06's gap. In our tests on 19 crystals other than halides to which it gave over 6 eV, HSE06 missed the measured gap, mostly an edge of absorption, by 0.65 eV on average, and was usually too narrow.", "The remaining notes are on the crystal's structure and ground state.", "The gap in r²SCAN is typically 20 to 30% too narrow, by our tests."], "structure": {"cell": {"a": 5.647, "b": 7.896, "c": 5.337}, "sites": [["Lu", "4c", 0.064, 0.25, 0.4772], ["Sc", "4a", 0, 0, 0], ["O", "4c", 0.4363, 0.25, 0.6391], ["O", "8d", 0.1922, 0.5729, 0.6887]], "relaxed_in": "r²SCAN", "starting_structure": "a calculated one from the Materials Project"}, "values": {"refractive_index_at_long_wavelengths": 2.01, "electronic_permittivity": 4.06, "refractive_index_at_589_nm": 2.05, "refractive_index_at_589_nm_by_polarisation": {"along a": 2.06, "along b": 2.01, "along c": 2.06}, "birefringence_at_long_wavelengths": 0.048, "birefringence_at_589_nm": 0.05, "abbe_number": 46, "onset_of_direct_absorption_at_1_per_μm_eV": 6.56, "onset_above_band_gap_eV": 0.15, "onset_of_direct_absorption_at_10_per_μm_eV": 6.7, "direct_absorption_at_589_nm_per_μm": 0, "efficiency_of_an_ideal_solar_cell_0.5_μm_thick_by_direct_absorption_percent": 0.0}, "ground_state": {"method": "r²SCAN", "program": "dft", "energy_above_hull_meV_per_atom": 43, "magnetic_order": "none"}, "notes_on_the_results": {"notes": ["Every transition is moved up by 1.29 eV, which makes the least direct gap 6.51 eV, as in HSE06. The band gap in HSE06 is 6.41 eV, and without phonons nothing is absorbed between the two.", "The transition across r²SCAN's least direct gap, at Γ, is weak: its Kane energy 2|p|²/m is 0.31 eV, as a mean over polarisations (0.94 along a, 0.00 along b and 0.00 along c). The first transition at that point whose mean Kane energy is 1 eV or more lies 0.13 eV higher.", "The polarisations' onsets lie close together: their spread, from where one reaches 1 per μm to where all do, is 0.07 eV.", "Up to 14 eV, the mean ε₂, smoothed, has peaks of 5.8 at 7.7 eV and 7.5 at 9.8 eV."]}, "run_times": {"this_property": ["HSE06 single point with band energies (20 atoms, 24 k-points, bands at 2 k-points): 53 s on 16 vCPUs (AMD EPYC).", "r²SCAN single point with independent-particle optics, 2 runs (20 atoms, 72 k-points): 33 s (1 k-point for the optics, 76 empty bands) and 15 min (95 empty bands) on 4 vCPUs (Intel Xeon).", "Together these used 76 vCPU-minutes."]}}